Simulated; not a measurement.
{"film": "amorphous In–Ga–Zn oxide (In:Ga:Zn = 1:3:2)", "defect": "one added H", "series": "Added H atoms in amorphous In–Ga–Zn oxide (In:Ga:Zn = 1:3:2), from site to site", "method": "Plane-wave PAW DFT in our DFT code, at the one k-point (¼, ¼, ¼) and at the film's own fixed lattice. r²SCAN found the structures, with the middle of a smooth cutoff at 330 eV in the searches and then at 540 eV. HSE06, DD-PBE0 and HISS are single points at those structures, at 510 eV. DD-PBE0 has 1/ε∞ = 0.294 of exact exchange, by the film's calculated ε∞, and HISS is a double range-separated hybrid. An even number of electrons was relaxed without spin, and then tested for a lower magnetic state in r²SCAN, but in the hybrids only at saddles with a narrow gap. \"HSE06, relaxed\" is no single point, but has each structure converged again in HSE06. At each charge DFT relaxed starting structures about the site, and for a full shell that stayed there a learned potential proposed more. The lowest form at the site was taken, which needn't be the lowest in the cell. Where hops were searched, it then settled, step by step, into any lower minimum that it reaches with its electrons kept, either over less than 0.2 eV or, if that minimum is no hop away, by a way no higher than its lowest hop. Values are for the settled form unless they say otherwise. H was searched throughout one sphere, of radius 3.5 Å about an O, so its forms lie at different places. At +1 it's a hydroxyl. At −1 it was searched as H⁻ on metal, and separately as a hydroxyl beside two electrons that metals trap within 4.2 Å of the H, and a level takes the lower of those in each method unless it says otherwise. That second search mostly began by drawing two metals together as the O between them made way. It had no learned potential, hops or settling, so how fast its form arises is unknown, and charge 0 wasn't started from it. A hop moves an O or H by over 1.5 Å to another site, or changes what an H is bonded to. It keeps any trapped electrons at every minimum and saddle on its way, and in r²SCAN has a barrier back of at least 0.15 eV. Its barrier is r²SCAN's highest saddle over the start, with no zero-point energy or correction for images. Where it has several, those within 0.1 eV of that one were tested too, and some lower ones, as where its prefactor is large. Its rate adds the waiting time over any of them that lengthens the wait by a quarter or more in some method. An untested one may still be the slowest. A rate is along that one way, and counts no time in any minimum but the start. A hop's end may fall further. A single hop may be undone, so these aren't the activation energies of diffusion. Climbing-image nudged elastic bands (NEBs) ran towards the likeliest neighbouring minima. A saddle was sought at each hump, and any that converged was relaxed down both sides, until saddles, or NEBs with no hump, joined the two ends, or a few rounds had run. The lowest hops found are given, with each sort of end in turn. Rates are from harmonic transition-state theory with quantum modes and no thermal expansion, times Skodje and Truhlar's tunnelling factor for a parabolic barrier. A prefactor is one saddle's rate divided by exp(−barrier/kT), so it includes the zero-point energy, which the barrier leaves out. Every method's rate has r²SCAN's prefactor, in which any other mode within 15 cm⁻¹ of zero counts as 15. The modes are the whole cell's, at the lower cutoff. Structures and charges are r²SCAN's. In, Ga and Zn count as bonded to O within 2.65, 2.35 and 2.5 Å, and to H within 2.45, 2.2 and 2.25. A bond to O is broken or made if it passes that by 0.15 Å on both sides. Coordinates are in Å from the O, the vacant site, the H or the middle of two H.", "film's_making": "The film is modelled by 8 cubic, periodic and stoichiometric cells of 168 atoms, with no surface and no hydrogen of their own. A learned potential cooled each from a melt, at 10 K/ps from 1,900 to 700 K, at no pressure. r²SCAN relaxed the cells to zero pressure, though a cube keeps a shear stress of about 1 GPa, and aged them: it put a vacancy (neutral, and +2) or a proton at each O, or a hydride beside each metal atom, relaxed, undid that and relaxed again, and kept any form that was over 0.04 eV lower with no O–O or metal–metal bond. A wider search can still find lower ones. A sputtered or ALD film isn't made so, and its structure may differ.", "known_errors": "At 34 sites r²SCAN's search was repeated with twice the effort and another seed. Of their 50 lowest barriers, 37 stayed within 0.05 eV. The rest moved by a median of 24%, and three several-fold, mostly as the defect began in another form. At the full cutoff and with opposite finite differences, 12 hops' r²SCAN prefactors moved by 0.08 of a decade (root mean square; 20%), but the harmonic approximation itself wasn't tested. Converged again in cells eight times as large, in r²SCAN at the lower cutoff, 61 barriers moved by 0.10 eV (root mean square; 12% of their mean), and most where the defect rearranges the film widely. Nine more had saddles whose filled level lay over r²SCAN's conduction edge or within 0.3 eV of it, and at least four of those ionised. Even with their electrons kept at the defect, the nine fell by 25% on average (17% in HSE06 at those structures), and two by over 75%. At the same structures, 31 r²SCAN barriers differed in VASP by 0.05 eV (root mean square; 6%). Against the RPA at the same structures, 36 barriers of defects with H were on average 12% lower in r²SCAN, and 7 to 8% in HSE06 and DD-PBE0, while HISS's scattered by 12%. For 24 of bare vacancies, the root mean square difference was 5% in HSE06 and DD-PBE0, 10% in r²SCAN and 14% in HISS. ", "lab_check": "We found no measurement of single hops in a film, or of H⁻'s, so only H⁺'s long-range diffusion was tested. For H⁺ in crystalline In₂O₃, HSE06's diffusivity at 450 °C was 6 times the measured one, within our bar of 30 times, but its activation energy was 44% (0.21 eV) too high, which misses our bar of 25%. In amorphous InGaZnO₄, HSE06's diffusivity (a geometric mean of eight cells) was off from four measured ones by a factor of 12 (from the logarithms' root mean square), within the bar of 30, being about 12 times too low at 100 °C and 19 times too high at 400. Its activation energy was 54% (0.44 eV) over the slope through those four, which misses the bar of 25%, and the other methods' were 46 to 68% over. The search was widened after the first comparison, in which HSE06 had a factor of 14 and 61%. The four are from one study, by way of a later paper's figure, of films rich in H whose ratio we took to be 1:1:1, and don't lie on one line: deuterium's slope up to 200 °C is 0.89 eV, and H's from 300 °C is 1.29. In crystalline ZnO, where we set no bar as measured slopes disagree, HSE06's diffusivity at 300 °C was about 85 times two measured ones, which traps may lower. Models of films' anneals and transistors' drift that were built on like calculations have missed their tests against measurements.", "cell": {"atoms": "In12 Ga36 Zn24 O96", "side_Å": 12.89, "film's_density_g/cm³": 5.48}, "site": "cell 5, site 78, an O that was chosen at random, apart from its cell's others", "charges": [{"charge": "+1", "start": {"hydrogen_is": "a hydroxyl", "hydrogen": [{"nearest_O_Å": 0.974, "next_O_Å": 2.35, "between_those_O_Å": 3.32, "nearest_O's_metals": "Ga at 1.95 Å (5 O), Ga at 1.99 Å (5 O)", "Bader_charge_e": 0.61}]}, "search": "15 relaxations at neighbouring places, 29 NEBs and 35 saddles", "hops": [{"hop": "the proton moves to another O", "saddles_on_the_way": 1, "H_moves_Å": [2.57], "film's_change": {"furthest_move": "O by 0.88 Å", "move_over_0.5_Å": "2 O", "bonds_broken": "1 Ga–O", "bonds_made": "1 In–O"}, "saddle": {"its_unstable_mode_moves_most": "H", "hydrogen": [{"nearest_O_Å": 1.219, "next_O_Å": 1.27, "between_those_O_Å": 2.48, "nearest_O's_metals": "Zn at 1.98 Å (4 O), Zn at 2.29 Å (4 O), In at 2.30 Å (5 O), Ga at 2.34 Å (5 O)", "Bader_charge_e": 0.6}], "atoms_within_3.5_Å_of_the_moving_H_xyz": "H 0.00 0.00 0.00; O -0.70 0.30 -0.95; O 0.83 -0.13 0.95; Ga 0.29 2.24 -0.11; O 1.76 1.27 -1.11; Zn 0.61 0.11 -2.42; O -0.85 1.85 1.47; Ga 2.55 0.05 0.22; Ga 0.23 0.72 2.57; In -2.44 -1.09 -0.33; O -1.21 -2.66 -0.89; Zn -2.30 1.82 -1.59; O -3.32 0.83 -0.24; O -2.52 -1.70 1.70", "imaginary_wavenumber_cm⁻¹": 1028}, "end": {"hydrogen_is": "a hydroxyl", "hydrogen": [{"nearest_O_Å": 1.001, "next_O_Å": 1.79, "between_those_O_Å": 2.78, "nearest_O's_metals": "Zn at 2.00 Å (4 O), Zn at 2.20 Å (4 O), In at 2.29 Å (5 O)", "Bader_charge_e": 0.6}]}, "end_over_the_start_eV": {"r²SCAN": 0.35, "HSE06": 0.25, "DD-PBE0": 0.21, "HISS": 0.11, "HSE06, relaxed": 0.25}, "barrier_eV": {"r²SCAN": 0.52, "HSE06": 0.47, "DD-PBE0": 0.46, "HISS": 0.45, "HSE06, relaxed": 0.47}, "barrier's_range_across_methods": {"eV": 0.07, "percent_of_their_mean": 14}, "zero-point_change_eV": -0.08, "rates": {"100 °C": {"prefactor_THz": 23.0, "log10_of_the_rate_per_second": {"r²SCAN": 6.4, "HSE06": 7.0, "DD-PBE0": 7.1, "HISS": 7.3, "HSE06, relaxed": 7.0}, "range_in_decades": 0.9, "H's_rate_over_D's": 4.4}, "250 °C": {"prefactor_THz": 7.7, "log10_of_the_rate_per_second": {"r²SCAN": 7.9, "HSE06": 8.4, "DD-PBE0": 8.4, "HISS": 8.5, "HSE06, relaxed": 8.3}, "range_in_decades": 0.7, "H's_rate_over_D's": 3.0}, "400 °C": {"prefactor_THz": 4.3, "log10_of_the_rate_per_second": {"r²SCAN": 8.7, "HSE06": 9.1, "DD-PBE0": 9.2, "HISS": 9.3, "HSE06, relaxed": 9.1}, "range_in_decades": 0.5, "H's_rate_over_D's": 2.4}}}, {"hop": "the proton moves to another O", "saddles_on_the_way": 1, "H_moves_Å": [1.19], "film's_change": {"furthest_move": "O by 0.57 Å", "move_over_0.5_Å": "1 O", "bonds_broken": "1 Zn–O"}, "saddle": {"its_unstable_mode_moves_most": "H", "hydrogen": [{"nearest_O_Å": 1.239, "next_O_Å": 1.29, "between_those_O_Å": 2.53, "nearest_O's_metals": "Ga at 2.00 Å (5 O), Zn at 2.08 Å (4 O), In at 2.23 Å (5 O)", "Bader_charge_e": 0.63}], "atoms_within_3.5_Å_of_the_moving_H_xyz": "H 0.00 0.00 0.00; O -0.28 -1.19 0.22; O 0.24 1.27 -0.14; Ga 1.23 -2.42 0.65; Ga -0.49 2.48 1.18; Ga 1.74 1.93 -1.11; Zn -1.11 -1.56 2.09; O 2.06 -1.79 -1.05; In -1.47 -2.26 -1.33; O -1.97 -0.47 -2.38; O 3.02 0.83 0.25; O 0.86 1.67 2.57; O -3.29 0.47 0.23; O 2.46 -1.55 1.74; Ga 3.31 -0.44 -1.00", "imaginary_wavenumber_cm⁻¹": 1203}, "end": {"hydrogen_is": "a hydroxyl", "hydrogen": [{"nearest_O_Å": 0.985, "next_O_Å": 2.14, "between_those_O_Å": 3.1, "nearest_O's_metals": "Ga at 2.01 Å (5 O), Zn at 2.14 Å (4 O), In at 2.33 Å (6 O)", "Bader_charge_e": 0.62}]}, "end_over_the_start_eV": {"r²SCAN": 0.2, "HSE06": 0.23, "DD-PBE0": 0.24, "HISS": 0.26, "HSE06, relaxed": 0.23}, "barrier_eV": {"r²SCAN": 0.52, "HSE06": 0.58, "DD-PBE0": 0.63, "HISS": 0.74, "HSE06, relaxed": 0.58}, "barrier's_range_across_methods": {"eV": 0.22, "percent_of_their_mean": 35}, "zero-point_change_eV": -0.15, "rates": {"100 °C": {"prefactor_THz": 300.0, "log10_of_the_rate_per_second": {"r²SCAN": 7.5, "HSE06": 6.7, "DD-PBE0": 5.9, "HISS": 4.5, "HSE06, relaxed": 6.6}, "range_in_decades": 2.9, "H's_rate_over_D's": 6.2}, "250 °C": {"prefactor_THz": 53.0, "log10_of_the_rate_per_second": {"r²SCAN": 8.7, "HSE06": 8.2, "DD-PBE0": 7.6, "HISS": 6.6, "HSE06, relaxed": 8.1}, "range_in_decades": 2.1, "H's_rate_over_D's": 3.5}, "400 °C": {"prefactor_THz": 23.0, "log10_of_the_rate_per_second": {"r²SCAN": 9.5, "HSE06": 9.0, "DD-PBE0": 8.6, "HISS": 7.9, "HSE06, relaxed": 9.0}, "range_in_decades": 1.6, "H's_rate_over_D's": 2.7}}}, {"hop": "the proton moves to another O", "saddles_on_the_way": 1, "H_moves_Å": [3.09], "film's_change": {"furthest_move": "O by 0.87 Å", "move_over_0.5_Å": "2 O and 1 Ga", "bonds_broken": "1 In–O and 2 Ga–O", "bonds_made": "1 In–O"}, "saddle": {"its_unstable_mode_moves_most": "H", "hydrogen": [{"nearest_O_Å": 1.164, "next_O_Å": 1.33, "between_those_O_Å": 2.33, "nearest_O's_metals": "Ga at 1.96 Å (5 O), Zn at 1.96 Å (4 O), Ga at 2.25 Å (5 O)", "Bader_charge_e": 0.6}], "atoms_within_3.5_Å_of_the_moving_H_xyz": "H 0.00 0.00 0.00; O -0.63 0.87 0.44; O 1.12 -0.67 0.27; Ga 0.52 0.19 1.87; Ga 0.48 1.76 -1.30; O -0.45 0.37 -2.25; Ga 2.76 -0.42 -0.59; Zn -2.54 1.29 0.54; In -2.30 -1.55 -1.20; O 2.15 0.76 -1.99; O 1.28 1.88 2.23; O -2.34 -2.14 0.85; O -3.11 0.34 -1.18; O -0.79 -0.52 3.24; O -1.05 2.85 -1.59; Zn 0.93 -0.31 -3.34", "imaginary_wavenumber_cm⁻¹": 1136}, "end": {"hydrogen_is": "a hydroxyl", "hydrogen": [{"nearest_O_Å": 0.978, "next_O_Å": 2.01, "between_those_O_Å": 2.95, "nearest_O's_metals": "Zn at 1.90 Å (4 O), Ga at 1.91 Å (5 O)", "Bader_charge_e": 0.6}]}, "end_over_the_start_eV": {"r²SCAN": 0.71, "HSE06": 0.58, "DD-PBE0": 0.5, "HISS": 0.3, "HSE06, relaxed": 0.58}, "barrier_eV": {"r²SCAN": 1.21, "HSE06": 1.16, "DD-PBE0": 1.14, "HISS": 1.1, "HSE06, relaxed": 1.15}, "barrier's_range_across_methods": {"eV": 0.12, "percent_of_their_mean": 10}, "zero-point_change_eV": -0.05, "rates": {"100 °C": {"prefactor_THz": 20.0, "log10_of_the_rate_per_second": {"r²SCAN": -3.1, "HSE06": -2.3, "DD-PBE0": -2.0, "HISS": -1.5, "HSE06, relaxed": -2.3}, "range_in_decades": 1.6, "H's_rate_over_D's": 5.5}, "250 °C": {"prefactor_THz": 6.5, "log10_of_the_rate_per_second": {"r²SCAN": 1.1, "HSE06": 1.7, "DD-PBE0": 1.9, "HISS": 2.2, "HSE06, relaxed": 1.7}, "range_in_decades": 1.1, "H's_rate_over_D's": 3.1}, "400 °C": {"prefactor_THz": 3.8, "log10_of_the_rate_per_second": {"r²SCAN": 3.5, "HSE06": 3.9, "DD-PBE0": 4.1, "HISS": 4.4, "HSE06, relaxed": 3.9}, "range_in_decades": 0.9, "H's_rate_over_D's": 2.5}}}]}, {"charge": "−1", "start": {"hydrogen_is": "H on metal", "hydrogen": [{"nearest_O_Å": 2.334, "its_metals": "Ga at 1.55 Å (4 O)", "Bader_charge_e": -0.37}]}, "search": "22 relaxations at neighbouring places, 12 NEBs and 17 saddles", "ionising": "It can give electrons to the conduction band, as it becomes a hydroxyl. In r²SCAN the lowest such way found has its top 0.85 eV over the start. That is only an upper bound, and has no rate, since the band lies well over its true edge at this k-point. That way is lower than any hop that was found at this charge, so in r²SCAN it would probably ionise first.", "hops": [{"hop": "H moves among the metals", "saddles_on_the_way": 1, "H_moves_Å": [2.12], "film's_change": {"furthest_move": "O by 1.01 Å", "move_over_0.5_Å": "3 O", "bonds_broken": "1 In–O and 1 Ga–O", "bonds_made": "1 In–O and 1 Zn–O"}, "saddle": {"its_unstable_mode_moves_most": "H", "hydrogen": [{"nearest_O_Å": 2.277, "its_metals": "Ga at 1.72 Å (4 O), Ga at 1.91 Å (4 O)", "Bader_charge_e": -0.43}], "atoms_within_3.5_Å_of_the_moving_H_xyz": "H 0.00 0.00 0.00; Ga 1.42 -0.29 0.92; Ga 0.44 0.57 -1.77; O 1.77 1.31 -0.59; O -2.02 -1.13 -0.21; O 1.32 -2.15 0.46; Zn -0.64 -2.46 0.33; O 0.98 -1.04 -2.42; O 0.84 -0.18 2.74; O -1.93 1.02 1.92; Ga 1.22 2.75 0.45; Ga -2.92 -0.34 1.24; O -0.55 3.20 0.23; O -0.95 1.45 -2.77; O -1.32 -2.18 2.21", "imaginary_wavenumber_cm⁻¹": 167}, "end": {"hydrogen_is": "H on metal", "hydrogen": [{"nearest_O_Å": 2.363, "its_metals": "Ga at 1.54 Å (3 O)", "Bader_charge_e": -0.38}]}, "end_over_the_start_eV": {"r²SCAN": 0.4, "HSE06": 0.42, "DD-PBE0": 0.42, "HISS": 0.42, "HSE06, relaxed": 0.42}, "barrier_eV": {"r²SCAN": 0.91, "HSE06": 0.97, "DD-PBE0": 1.0, "HISS": 1.13, "HSE06, relaxed": 0.96}, "barrier's_range_across_methods": {"eV": 0.21, "percent_of_their_mean": 22}, "zero-point_change_eV": -0.05, "rates": {"100 °C": {"prefactor_THz": 7.2, "log10_of_the_rate_per_second": {"r²SCAN": 0.5, "HSE06": -0.2, "DD-PBE0": -0.6, "HISS": -2.3, "HSE06, relaxed": -0.1}, "range_in_decades": 2.9, "H's_rate_over_D's": 1.3}, "250 °C": {"prefactor_THz": 5.1, "log10_of_the_rate_per_second": {"r²SCAN": 3.9, "HSE06": 3.4, "DD-PBE0": 3.1, "HISS": 1.9, "HSE06, relaxed": 3.4}, "range_in_decades": 2.1, "H's_rate_over_D's": 1.2}, "400 °C": {"prefactor_THz": 4.3, "log10_of_the_rate_per_second": {"r²SCAN": 5.8, "HSE06": 5.4, "DD-PBE0": 5.2, "HISS": 4.2, "HSE06, relaxed": 5.4}, "range_in_decades": 1.6, "H's_rate_over_D's": 1.1}}}, {"hop": "from H on metal to a hydroxyl", "saddles_on_the_way": 1, "H_moves_Å": [4.02], "film's_change": {"furthest_move": "O by 1.57 Å", "move_over_0.5_Å": "2 O and 1 Ga", "bonds_broken": "1 In–O, 2 Ga–O and 1 Zn–O"}, "saddle": {"its_unstable_mode_moves_most": "H", "hydrogen": [{"nearest_O_Å": 1.312, "next_O_Å": 2.56, "between_those_O_Å": 2.78, "nearest_O's_metals": "Ga at 1.88 Å (5 O), Zn at 1.99 Å (4 O), Zn at 2.00 Å (4 O)", "its_metals": "Ga at 1.62 Å (3 O)", "Bader_charge_e": 0.07}], "atoms_within_3.5_Å_of_the_moving_H_xyz": "H 0.00 0.00 0.00; O -0.29 0.73 -1.05; Ga 1.34 -0.57 0.72; Zn -1.24 1.99 0.17; O 2.44 0.45 -0.63; Zn -2.09 0.01 -1.57; Ga 1.21 1.39 -1.95; O 2.15 -2.03 -0.07; O -0.90 -2.05 2.18; Ga -2.02 -2.34 0.77; O -3.01 -1.05 -0.16; O -0.99 -2.98 -0.65; O 2.35 -0.08 2.26; O -2.10 1.85 1.90; O -2.59 1.85 -1.34; Zn 0.89 -3.20 -0.99", "imaginary_wavenumber_cm⁻¹": 1064}, "end": {"hydrogen_is": "a hydroxyl", "hydrogen": [{"nearest_O_Å": 0.966, "next_O_Å": 2.74, "between_those_O_Å": 2.68, "nearest_O's_metals": "Ga at 1.97 Å (5 O), Zn at 2.10 Å (4 O)", "Bader_charge_e": 0.56}], "trapped_electrons": {"of_the_highest_filled_level": "Ga with 3 O has 26% (and gains 0.79 e), Zn with 3 O has 18% (and gains 0.38 e)", "closest_of_those_metals": "Ga–Zn at 2.57 Å, against 3.44 in the perfect film"}}, "end_over_the_start_eV": {"r²SCAN": 0.2, "HSE06": 0.22, "DD-PBE0": 0.28, "HISS": 0.47, "HSE06, relaxed": 0.19}, "barrier_eV": {"r²SCAN": 1.29, "HSE06": 1.38, "DD-PBE0": 1.42, "HISS": 1.48, "HSE06, relaxed": 1.37}, "barrier's_range_across_methods": {"eV": 0.19, "percent_of_their_mean": 14}, "zero-point_change_eV": -0.05, "rates": {"100 °C": {"prefactor_THz": 63.0, "log10_of_the_rate_per_second": {"HSE06": -4.8, "DD-PBE0": -5.4, "HISS": -6.2, "HSE06, relaxed": -4.8}, "range_in_decades": 1.5, "H's_rate_over_D's": 3.0}, "250 °C": {"prefactor_THz": 30.0, "log10_of_the_rate_per_second": {"HSE06": 0.2, "DD-PBE0": -0.2, "HISS": -0.8, "HSE06, relaxed": 0.2}, "range_in_decades": 1.0, "H's_rate_over_D's": 2.0}, "400 °C": {"prefactor_THz": 23.0, "log10_of_the_rate_per_second": {"HSE06": 3.1, "DD-PBE0": 2.7, "HISS": 2.3, "HSE06, relaxed": 3.1}, "range_in_decades": 0.8, "H's_rate_over_D's": 1.8}}, "notes": ["At the saddle, in r²SCAN, the highest filled level lies over the conduction edge or within 0.3 eV of it, so in a larger cell the band may take its electrons."]}]}], "note_on_the_runs": "A run of rough relaxations has up to four, with the time of all and the steps of the longest.", "run_times": ["rough r²SCAN relaxations of a search, in our DFT code, 10 runs (169 atoms): 219 to 865 s each on 8 vCPUs (AMD EPYC, Intel Xeon).", "rough r²SCAN bands, with their saddles and descents, in our DFT code, 41 runs (169 atoms): 130 to 3,224 s each on 8 vCPUs (AMD EPYC, Intel Xeon).", "r²SCAN saddle search and single point, in our DFT code, 6 runs (169 atoms): 206 to 300 s each on 8 vCPUs (AMD EPYC).", "single points in HSE06, DD-PBE0, HISS, with the search for lower states, in our DFT code, 9 runs (169 atoms): 39 to 102 s each on one H200.", "HSE06 saddle search and single point, in our DFT code, 5 runs (169 atoms): 27 to 41 s each on one H200.", "r²SCAN relaxation and single point, in our DFT code, 5 runs (169 atoms): 192 to 245 s each on 8 vCPUs (AMD EPYC).", "single points in HSE06, DD-PBE0, HISS, with the search for lower states, in our DFT code (169 atoms): 53 s on one H100.", "HSE06 relaxation and single point, in our DFT code, 5 runs (169 atoms): 21 to 32 s each on one H200.", "the whole cell's rough r²SCAN force constants, by finite differences, in our DFT code, 6 runs (169 atoms): 169 to 189 s each on one H200.", "the whole cell's rough r²SCAN force constants, by finite differences, in our DFT code (169 atoms): 214 s on one H100."]}